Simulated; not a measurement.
{"formula": "ScRh5In4", "space_group": "P4/mmm", "property": "relaxed structure and formation energy", "method": {"name": "r²SCAN", "program": "dft", "known_error": "On alloys and other crystals with few anions or none in our tests, it missed measured formation enthalpies by 0.05 eV per atom and volumes by 1.5% on average. Its competing phases and elements may have used any of our builds. Put on one zero, their energies agreed within 0.13 meV per atom in nine of ten, but about one magnetic run in fifty ended in another state."}, "notes": ["A learned potential took the relaxation's first steps, and DFT finished it. No distortion of lower symmetry was looked for, except any that an order of spins or orbitals brings, so the crystal may be unstable against one.", "The hull is built from a list of measured and predicted phases of these elements, in the same method. Most of those were relaxed by a learned potential and then loosely by DFT, which in a few left the potential's cell as it was.", "In our tests the cohesive energies of 22 transition metals missed by 0.4 eV per atom on average, and a compound carries its elements' errors in proportion.", "The states at the Fermi level are averaged over about 0.1 eV.", "A label such as Rh1 counts that element's sites, in the structure's order.", "The formation energy is relative to hcp Sc (ferromagnetic in r²SCAN, unlike the real metal; the moments lower that metal by about 40 meV per Sc atom), fcc Rh and tetragonal In.", "Our list of phases has no other structure of this formula, so none was compared."], "caution": "Some of these results are doubtful; see the notes after them.", "structure": {"cell": {"a": 3.228, "c": 15.793}, "sites": [["Sc", "1a", 0, 0, 0], ["Rh", "1d", 0.5, 0.5, 0.5], ["Rh", "2h", 0.5, 0.5, 0.0988], ["Rh", "2h", 0.5, 0.5, 0.2999], ["In", "2g", 0, 0, 0.1993], ["In", "2g", 0, 0, 0.3998]], "relaxed_in": "r²SCAN", "before_relaxation": {"source": "a calculated one from the Alexandria database", "space_group": "P4/mmm", "cell": {"a": 3.261, "c": 15.895}, "sites": [["Sc", "1a", 0, 0, 0], ["Rh", "1d", 0.5, 0.5, 0.5], ["Rh", "2h", 0.5, 0.5, 0.0984], ["Rh", "2h", 0.5, 0.5, 0.2995], ["In", "2g", 0, 0, 0.1987], ["In", "2g", 0, 0, 0.3995]]}}, "values": {"formation_energy_eV_per_atom": -0.647, "energy_above_hull_meV_per_atom": 40, "cohesive_energy_eV_per_atom": 4.73, "band_gap_eV": 0.0, "states_at_fermi_level_per_eV_per_atom": 0.5, "unenhanced_sommerfeld_coefficient_mJ_per_K2_per_mol_of_atoms": 1.18, "density_g_per_cm3": 10.28, "volume_Å3_per_atom": 16.45, "magnetic_order": "none", "dimensions_of_bonding": 3, "is_polar": false, "nearest_neighbours_Å": {"Sc–Rh": 2.76, "Rh–In": 2.77}, "neighbours": {"Sc": "8 Rh at 2.76 Å, 2 In at 3.15 Å and 4 Sc at 3.23 Å", "Rh1": "8 In at 2.78 Å and 6 Rh (2 at 3.16 and 4 at 3.23 Å)", "Rh2": "4 Sc at 2.76 Å, 4 In at 2.78 Å and 6 Rh (1 at 3.12, 1 at 3.18 and 4 at 3.23 Å)", "Rh3": "8 In (4 at 2.77 and 4 at 2.78 Å) and 6 Rh (1 at 3.16, 1 at 3.18 and 4 at 3.23 Å)", "In1": "8 Rh at 2.78 Å, 1 Sc at 3.15 Å and 5 In (1 at 3.17 and 4 at 3.23 Å)", "In2": "8 Rh (4 at 2.77 and 4 at 2.78 Å) and 6 In (2 at 3.17 and 4 at 3.23 Å)"}, "lowest_mixture_of_other_formulas": [{"formula": "ScRh6In5", "space_group": "Cmmm", "share_of_atoms": 0.9, "formation_energy_eV_per_atom": -0.661, "structure_is_from": "Alexandria"}, {"formula": "ScRh2In", "space_group": "Fm-3m", "share_of_atoms": 0.1, "formation_energy_eV_per_atom": -0.926, "structure_is_from": "the Materials Project"}], "energy_above_that_mixture_meV_per_atom": 40}, "notes_on_the_results": {"notes": ["In a separate calculation of its elastic constants at 0 K, a strain lowered the structure's energy, so it came out mechanically unstable. These values are for it undistorted.", "No lower state came from starting with parallel or opposed spins. The first, coarse run had moments, which died in the relaxation."]}, "run_times": {"relaxation_and_ground_state": ["The learned potential PET-MAD, first guess at the structure, which DFT may not use (10 atoms): 14 s on 4 vCPUs (AMD EPYC).", "r²SCAN single point, 7 runs (10 atoms): from 11 s (50 k-points, spin-polarised) to 25 s (256 k-points, spin-polarised, light settings) on 4 vCPUs (AMD EPYC), summing to 2.1 min.", "r²SCAN single point, 4 runs (20 atoms, 128 k-points, spin-polarised, light settings): 11 to 23 s each on 16 vCPUs (AMD EPYC), summing to 66 s.", "r²SCAN relaxation, 3 runs (10 atoms): from 12 s (512 k-points, 4 steps) to 19 s (256 k-points, spin-polarised, 5 steps) on 16 vCPUs (AMD EPYC), summing to 47 s.", "r²SCAN single point with band energies (10 atoms, 288 k-points, bands at 145 k-points): 8 s on 16 vCPUs (AMD EPYC).", "Together these used 42 vCPU-minutes."]}}